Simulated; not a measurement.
{"formula": "NpCl3F", "space_group": "C2/m", "property": "Bader charges", "method": {"name": "r²SCAN+rVV10, with Bader's analysis of the density", "program": "our DFT code", "known_error": "In our tests on over 100 crystals, our DFT code's and VASP's mean charges of an element differed by 0.01 e in the median, and by about 0.3 e at most, in perchlorates, where our DFT code's match a calculation with all the electrons."}, "notes": ["A Bader charge is not an oxidation state: in a salt it's usually smaller, and in an alloy it also counts how the atoms share the space.", "Our own script averages the atoms' charges, and gives any maximum of the density on a bond between two like atoms of a non-metal or metalloid to those atoms.", "The values leave out spin–orbit coupling.", "The remaining notes are on the crystal's structure and ground state.", "A partly filled 5f shell has several states in r²SCAN, and a calculation can end in one that is up to 0.1 eV per atom above the lowest, with another gap and another ranking of the magnetic orders.", "The ground state's moments on neptunium are the spins alone, without the orbital moments that spin–orbit coupling brings. The real moments on neptunium, and their order, may be quite different, or they may vanish.", "r²SCAN puts the filled 5f levels of neptunium too high and the empty ones too low, so the real gap may be much wider than r²SCAN's, as it was by 1.5 to 2 eV in our tests of three dioxides.", "r²SCAN+rVV10 can choose the wrong magnetic order, or give one to a crystal that really has none."], "caution": "The crystal's structure or ground state is in some doubt; see the notes after the results.", "structure": {"cell": {"a": 10.482, "b": 8.396, "c": 5.484, "beta": 104.71}, "sites": [["Np", "4i", 0.2076, 0, 0.4229], ["Cl", "4i", 0.0836, 0, 0.7942], ["Cl", "8j", 0.1294, 0.3, 0.259], ["F", "4i", 0.3457, 0, 0.2286]], "relaxed_in": "r²SCAN+rVV10", "starting_structure": "a calculated one, made by putting other elements into a structure from the Materials Project or the Crystallography Open Database and relaxing it with the learned potential PET-OMat"}, "values": {"mean_charges_e": {"Np": 2.44, "Cl": -0.6, "F": -0.63}, "mean_basin_volumes_Å3": {"Np": 17.6, "Cl": 27.5, "F": 16.5}}, "ground_state": {"method": "r²SCAN+rVV10", "program": "our DFT code", "energy_above_hull_meV_per_atom": 36, "magnetic_order": "ferromagnetic"}, "notes_on_the_results": {"notes": ["The remaining notes are on the crystal's structure and ground state.", "The crystal's relaxation moved far from the starting structure."]}, "run_times": {"this_property": ["Our DFT code, r²SCAN+rVV10 single point with Bader charges (10 atoms, 192 k-points, spin-polarised): 98 s on 16 vCPUs (Intel Xeon)."]}}